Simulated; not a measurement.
{"formula": "AgAu5Ge", "space_group": "P4/mmm", "property": "plasma frequency and Fermi velocity", "method": {"name": "r²SCAN", "program": "The DFT code and BoltzTraP2 26.3.1", "known_error": "In our tests on 28 metals, its plasma frequencies missed the measured ones by 13% in the median and were mostly too high, most of all in the magnets Fe and FeSn, at 1.7 and 2.6 times the measured."}, "notes": ["BoltzTraP2 interpolated the bands from 952 irreducible k-points. The sums over the Fermi surface are at 300 K, without spin–orbit coupling. The plasma frequency is Drude's, unscreened. All electrons are taken to have one mean free path λ, which isn't calculated. Correlations that make electrons heavier are left out."], "values": {"plasma_frequency_eV": 7.41, "rms_fermi_velocity_1e5_m_per_s": 11.8, "resistivity_times_mean_free_path_1e-16_ohm_m2": 10.8, "lowest_plasma_frequency_eV": 7.29, "highest_plasma_frequency_eV": 7.47, "resistivity_times_mean_free_path_along_best_axis_1e-16_ohm_m2": 10.6, "resistivity_times_mean_free_path_along_worst_axis_1e-16_ohm_m2": 11.1}, "structure": {"cell": {"a": 4.286, "c": 6.946}, "sites": [["Ag", "1a", 0, 0, 0], ["Au", "1c", 0.5, 0.5, 0], ["Au", "4i", 0, 0.5, 0.281], ["Ge", "1d", 0.5, 0.5, 0.5]], "relaxed_in": "r²SCAN", "starting_structure": "a calculated one from the Alexandria database"}, "ground_state": {"method": "r²SCAN", "program": "dft", "energy_above_hull_meV_per_atom": 55, "magnetic_order": "none"}, "notes_on_the_results": {"notes": ["The plasma frequency is 7.47 eV in the ab plane and 7.29 along c, with a root mean square of 7.41. On their own k-mesh, these sums have 0.28 states per eV and atom at the Fermi level.", "The resistivity times λ is 10.6 × 10⁻¹⁶ Ω m² in the ab plane and 11.1 along c, with a harmonic mean of 10.8."]}, "run_times": {"this_property": ["r²SCAN single point with band energies, 2 runs (7 atoms, 384 k-points): 13 s (bands at 72 k-points) and 15 s (bands at 165 k-points) on 4 vCPUs (AMD EPYC).", "r²SCAN single point with band energies, 5 runs (7 atoms, 384 k-points): from 10 s (bands at 390 k-points) to 15 s (bands at 320 k-points) on 16 vCPUs, summing to 68 s.", "BoltzTraP2, band interpolation and Boltzmann transport, 4 runs (7 atoms, 5 bands): from 11 s (72 irreducible k-points) to 20 s (952 irreducible k-points) on 4 vCPUs (AMD EPYC), summing to 57 s.", "Together these used 24 vCPU-minutes."]}}